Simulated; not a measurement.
{"formula": "Y2ScRuGa3Ge2", "space_group": "Amm2", "property": "electric field gradients and quadrupole couplings", "method": {"name": "r²SCAN", "program": "dft", "known_error": "In our tests on 74 crystals, 83 quadrupole couplings of various elements lay typically 10% from the measured ones, and within 25% four times in five, though small ones can be far off."}, "notes": ["The gradients are for atoms at rest. Vzz is the tensor's principal value of largest size. A coupling is the size of eQVzz/h, for the isotope's tabulated quadrupole moment Q (Stone, IAEA, INDC(NDS)-0833, 2021). A site's number counts its element's sites in the structure's order."], "caution": "Some of these results are doubtful; see the notes after them.", "values": {"sites": {"Y": {"Vzz_1e21_V_per_m2": 2.78, "asymmetry": 0.74}, "Sc": {"Vzz_1e21_V_per_m2": 1.54, "asymmetry": 0.78, "isotope": "45Sc", "quadrupole_coupling_size_MHz": 8.2, "highest_NQR_line_MHz": 1.64}, "Ru": {"Vzz_1e21_V_per_m2": 2.61, "asymmetry": 0.83, "isotope": "101Ru", "quadrupole_coupling_size_MHz": 29.0, "highest_NQR_line_MHz": 7.89}, "Ga1": {"Vzz_1e21_V_per_m2": -10.4, "asymmetry": 0.13, "Vzz_axis": "along a", "isotope": "69Ga", "quadrupole_coupling_size_MHz": 43.1, "highest_NQR_line_MHz": 21.6}, "Ga2": {"Vzz_1e21_V_per_m2": -12.8, "asymmetry": 0.32, "Vzz_axis": "along a", "isotope": "69Ga", "quadrupole_coupling_size_MHz": 52.7, "highest_NQR_line_MHz": 26.8}, "Ge": {"Vzz_1e21_V_per_m2": -8.84, "asymmetry": 0.17, "isotope": "73Ge", "quadrupole_coupling_size_MHz": 41.9, "highest_NQR_line_MHz": 6.97}}}, "structure": {"cell": {"a": 4.177, "b": 11.787, "c": 6.924}, "sites": [["Y", "4d", 0, 0.2076, 0], ["Sc", "2a", 0, 0, 0.3853], ["Ru", "2a", 0, 0, 0.7732], ["Ga", "2b", 0.5, 0, 0.0176], ["Ga", "4e", 0.5, 0.1151, 0.6714], ["Ge", "4e", 0.5, 0.1599, 0.2901]], "relaxed_in": "r²SCAN", "starting_structure": "a calculated one from the Open Quantum Materials Database"}, "ground_state": {"method": "r²SCAN", "program": "dft", "energy_above_hull_meV_per_atom": 2, "magnetic_order": "none"}, "notes_on_the_results": {"notes": ["By Löwdin's projections, Ga1's p orbital along the axis of Vzz holds 0.96 electrons, and the two across it 0.66 each on average; Ga2's p orbital along the axis of Vzz holds 0.96 electrons, and the two across it 0.65 each on average. These counts move charge from anions to cations, so they compare only between sites with like neighbours, and to about 0.03 electron. In our tests such counts followed large changes of a gradient, but not always those of about 10%.", "At Y, Sc, Ru and Ge, a coarser mesh of k-points may change the gradient by up to a quarter, or by 0.04 × 10²¹ V/m² where it is small.", "Where the asymmetry is near 1, Vzz's sign and axis say little."]}, "run_times": {"this_property": ["r²SCAN single point with electric field gradients, 2 runs (9 atoms): 22 s (1,080 k-points) and 43 s (2,304 k-points) on 16 vCPUs (AMD EPYC).", "r²SCAN single point (9 atoms, 480 k-points): 40 s on 4 vCPUs (AMD EPYC).", "Together these used 20 vCPU-minutes."]}}